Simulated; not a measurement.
{"material": "A free film of monoclinic (P2₁/c) HfO2 with (101) faces, 3 layers of cations thick, at its crystal's own lattice, bare", "series": ["A free film of monoclinic (P2₁/c) HfO2 with (101) faces, at its crystal's own lattice, bare. What changes is the thickness.", "A free film of HfO2 with faces that come from the fluorite cube's {110}, 3 layers of cations thick, at its crystal's own lattice, bare. What changes is the phase and its face.", "A free film of a compound in the phase monoclinic (P2₁/c) with (101) faces, 3 layers of cations thick, at its crystal's own lattice, bare. What changes is the compound."], "method": "Plane-wave PAW DFT in VASP 6.6.1, with static nuclei and a 600 eV cutoff, on a neutral periodic film of Hf6O12 with 14 Å of vacuum and a dipole correction. It was cut from the crystal's r²SCAN+rVV10 structure (indexed on a cell of 5.087, 5.183 and 5.249 Å at 90.0°, 99.3° and 90.0°), with a face of 5.183 × 7.878 Å at 90.0°. Energies are on a 2×1 k-mesh that is shifted off Γ. Levels are on a 2×2 one with Γ, which can miss a band's edge, and so are HSE06's energies, as differences from r²SCAN+rVV10's. One-shot HSE06 is HSE06's energy and levels on r²SCAN+rVV10's orbitals, without self-consistency. There is no vibrational energy, substrate or electrode. The learned potential PET-MAD, with an electrostatic term of ours, relaxed 1178 arrangements of a face on 4 cuts of the crystal, with the inside held, and then 58 whole films. It also relaxed 10 starts made from the forms that like films take at another thickness or strain, in a smaller cell or in a like compound. This film comes from such a start. With steps from PET-MAD, r²SCAN+rVV10 relaxed 7 structures, and this is the lowest. The others ended +1.46, +1.47, +1.47, +2.74, +3.65 and +3.96 eV from it. One that only DFT keeps may have little or no barrier against leaving its phase. No larger cell was searched, and no other phase unless this film or a like one fell into it. Every atom was free, with no symmetry. The other functionals' values are single points on that structure and on its crystal's. By our own marks, a film keeps its phase if at most a twentieth of its middle layers' bonds break, as few are new, and as vectors they lie within 0.42 Å of the crystal's on average. A bond that moves by over 1.2 Å counts as broken.", "known_errors": ["r²SCAN+rVV10's bare surface energies, as means over Wulff shapes, against 17 measured on oxides, nearly all by calorimetry on powders: 28% off on average (our mark is 25%), and 7 are too large in size; the changes between them are 79% off (mark 50%), and 37 of 49 go the right way. This missed our marks. The measurements disagree too: monoclinic ZrO2 has 3.45 J/m² by its heat of solution (Radha et al., 2009), and 1.93 by that of adsorbing water (Drazin and Castro, 2015).", "r²SCAN+rVV10's shifts of the outer atoms, against 18 from diffraction on TiO2, Al2O3, MgO and ZnO: 64% off on average (our mark is 40%), and 12 are too large in size; 16 of 18 have the right sign. This missed our marks.", "The crystals' ionisation energies in HSE06, one-shot or self-consistent, against 9 from photoemission on oxides and GaN: 7% off on average (our mark is 10%), and 3 are too large in size; the changes between them are 71% off (mark 50%), and 24 of 27 go the right way. This missed our marks.", "A search with twice the effort, from another seed, found a lower form, by over 0.02 J/m², in 0 of 40 bare films that keep their phase. The largest gain was 0.00 J/m², or 0% of their mean surface energy.", "The records give the forms so found, but a film with no such start may have missed as much.", "In PBEsol, Quantum ESPRESSO's energies for each area differ from VASP's by 1.1% on average, in 82 of our bare films.", "On average over the 348 of our bare HfO2 films that had both, one-shot HSE06 differs from self-consistent HSE06 by 0.3% in the energy for each area, +0.05 eV (+0.6%) in the ionisation energy and +0.13 eV (+2.5%) in the gap.", "Another code, our DFT code, with its own PAW files, puts the polar, antipolar and tetragonal crystals' r²SCAN+rVV10 energies over the monoclinic's within 2.1 meV per cation of VASP's, and within 3.5%."], "doubts": ["Some of these results are doubtful; see the notes after them."], "thickness_at_the_crystal's_density_nm": 0.5, "r²SCAN+rVV10_phase": "Of the 14 bonds that its middle has as cut, it has broken 6, and it has made 2 new. As vectors they lie 1.17 Å from the crystal's. The coordination there is 4.9. So it has left its phase, as it was cut.", "energies": {"about": "The film's energy over that of its crystal, for the area of its two faces, so it's their mean.", "excess_energy_J_per_m2": {"r²SCAN+rVV10": 1.53, "r²SCAN": 1.302, "PBEsol": 1.222, "LDA": 1.499, "one-shot HSE06": 1.153, "HSE06": 1.154, "spread_as_percent_of_the_main_value": 25}, "the_compound's_usual_phase": "monoclinic (P2₁/c)", "the_film's_energy_over_that_phase's_crystal_meV_per_cation": {"r²SCAN+rVV10": 1299.6, "r²SCAN": 1106.1, "PBEsol": 1038.4, "LDA": 1273.1, "one-shot HSE06": 979.5, "HSE06": 980.2}}, "r²SCAN+rVV10_stress": {"about": "The film's stress beyond its crystal's, as the mean of its two faces. It's positive where a face would shrink, and x is along the cell's first axis.", "excess_stress_N_per_m": {"xx": 2.06, "yy": 2.18, "xy": -4.53}}, "levels_eV": {"the_top's_vacuum_over_the_bottom's": {"r²SCAN+rVV10": 0.0, "r²SCAN": 0.0, "PBEsol": 0.0, "LDA": 0.0, "HSE06": 0.0}, "about_the_edges": "Against the vacuum beside each face. The film's own edges are its last filled and first empty levels, wherever in the film they lie.", "the_film's_own_edges": {"r²SCAN+rVV10": {"top": {"ionisation_energy": 9.07, "electron_affinity": 3.56}, "bottom": {"ionisation_energy": 9.07, "electron_affinity": 3.56}, "gap": 5.51}, "one-shot HSE06": {"top": {"ionisation_energy": 9.84, "electron_affinity": 3.07}, "bottom": {"ionisation_energy": 9.84, "electron_affinity": 3.07}, "gap": 6.77}, "HSE06": {"top": {"ionisation_energy": 9.86, "electron_affinity": 3.22}, "bottom": {"ionisation_energy": 9.86, "electron_affinity": 3.22}, "gap": 6.64}}}, "r²SCAN+rVV10_structure": {"about": "Coordinations are Hoppe's effective ones, with their weighted bond lengths. An anion's charge is Bader's, with its hydrogens'. A face's anions are those down to 1.2 Å under its outer layer of cations.", "space_group_within_0.05_A": "P2/c", "its_cut_leaves_two_like_faces": true, "the_crystal": {"coordination": 6.8, "bond_A": 2.125, "bader_charge_e": 2.65, "anions": ["4 O on 3 cations at 2.08 Å, -1.30 e", "4 O on 4 cations at 2.19 Å, -1.35 e"]}, "layers_of_cations_from_the_top": {"coordination": [4.9, 4.9, 4.9], "bond_A": [2.07, 2.07, 2.07], "bader_charge_e": [2.58, 2.58, 2.58]}, "spacings_between_them_A": [1.092, 1.092], "their_changes_from_the_crystal's_percent": [-34.7, -34.7], "each_face's_anions_and_any_foreign_ones_inside": {"top": ["3 O on 2 cations at 1.94 Å, -1.19 e", "3 O on 4 cations at 2.25 Å, -1.39 e"], "bottom": ["3 O on 2 cations at 1.94 Å, -1.19 e", "3 O on 4 cations at 2.25 Å, -1.39 e"]}, "cell_A": [[5.183, 0.0, 0.0], [0.0, 7.878, 0.0], [0.0, 0.0, 18.4]], "fractional_positions": {"O": "0.7701 0.0640 0.6207; 0.1036 0.3972 0.6207; 0.4370 0.7306 0.6207; 0.9370 0.7306 0.5286; 0.6034 0.3973 0.5286; 0.2698 0.0639 0.5286; 0.7698 0.0639 0.4714; 0.1034 0.3973 0.4714; 0.4370 0.7306 0.4714; 0.9368 0.7306 0.3793; 0.6036 0.3971 0.3793; 0.2701 0.0639 0.3793", "Hf": "0.2700 0.5639 0.5593; 0.6037 0.8972 0.5593; 0.9367 0.2306 0.5593; 0.4368 0.2306 0.4407; 0.1038 0.8972 0.4407; 0.7700 0.5639 0.4407"}}, "notes_on_the_results": {"doubts": ["This film has left the phase that it was cut from, so its values are those of the lowest form that was found, and its energy for each area isn't that phase's surface energy. "]}, "run_times": ["a crystal's r²SCAN+rVV10 relaxation in VASP, with steps from PET-MAD, 3 runs (12 to 24 atoms): 415 to 482 s each on 16 vCPUs (AMD EPYC).", "a search of the faces with the learned potential PET-MAD, 4 runs (18 atoms): 169 to 329 s each on 16 vCPUs (AMD EPYC, Intel Xeon).", "a film's r²SCAN+rVV10 relaxation in VASP, with steps from PET-MAD, 9 runs (18 atoms): 186 to 2,161 s each on 8 vCPUs (AMD EPYC, Intel Xeon).", "relaxations with the learned potential PET-MAD, 2 runs (18 atoms): 32 to 41 s each on 8 vCPUs (AMD EPYC).", "a film's single points in VASP, in r²SCAN+rVV10, r²SCAN, PBEsol and the LDA, with Bader's charges by critic2 (18 atoms): 316 s on 8 vCPUs (Intel Xeon).", "a film's one-shot HSE06 single point in VASP, after one in r²SCAN+rVV10 (18 atoms): 149 s on 16 vCPUs (AMD EPYC).", "a film's HSE06 single point in VASP, after one in r²SCAN+rVV10 (18 atoms): 535 s on 16 vCPUs (Intel Xeon).", "a crystal's single points in VASP, in r²SCAN+rVV10, r²SCAN, PBEsol and the LDA, with Bader's charges by critic2 (12 atoms): 256 s on 8 vCPUs (AMD EPYC).", "a crystal's one-shot HSE06 single point in VASP, after one in r²SCAN+rVV10, 2 runs (12 atoms): 135 to 252 s each on 8 vCPUs (AMD EPYC).", "a crystal's HSE06 single point in VASP, after one in r²SCAN+rVV10, 2 runs (12 atoms): 583 to 973 s each on 32 vCPUs (AMD EPYC).", "a crystal's single points in VASP, in r²SCAN+rVV10, r²SCAN, PBEsol and the LDA, with Bader's charges by critic2 (12 atoms): 176 s on 16 vCPUs (AMD EPYC).", "a crystal's r²SCAN+rVV10 relaxation in VASP, with steps from PET-MAD, 6 runs (12 atoms): 264 to 519 s each on 8 vCPUs (AMD EPYC)."]}